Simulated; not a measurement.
{"series": "Wet etching of Si(SiH₃)₃–OH, with 3 further water molecules", "what_changes": "the etchant", "about": "These values are gathered from the members' own records, and the series may have further members that aren't given here. A pair of members is compared in the methods that have both. The methods disagree on it if two put it in opposite orders, each by more than any stated margin, and it's otherwise too close to tell if one is within that margin. Signs are counted likewise. A percentage is null where the mean size is within the margin. Agreement between methods doesn't show that they're right.", "quantities": [{"quantity": "the free-energy barrier at 25 °C, in kJ/mol, as the largest rise from the separate reactants, their complex or an intermediate", "methods_and_checks": ["Each cluster is a free molecule, whose name gives the bond that breaks after a dash, or as atoms 1 and 2 of its SMILES, and one step's rate isn't a film's etch rate. The functionals' values are def2-TZVPD single points by PySCF 2.15.1, in SMD water unless another continuum is named, on B3LYP-D4's structures, which a learned potential proposed, and with B3LYP-D4's vibrations. Any CCSD(T) is Psi4 1.11's DLPNO, with MP2's correction to the basis limit and ωB97M-V's solvation. The separate reactants are the cluster alone, and the etchant with its waters, each at 1 mol/L but for water, which is pure. Every method's barrier is along the path whose top is the lowest found by ωB97M-V, though it may start from a minimum beside that path, and every method's highest free energy is on that same path, which needn't be the lowest by the other methods. These calculations missed their check against measurements. ωB97M-V's barriers are 13 kJ/mol (17%) off on average for molecules in water, and order 49 of 53 clearly different pairs rightly, but its differences are about as far off as the measured ones are large. Against films' etch rates it's 27 kJ/mol (30%) off for Si, Ge and their compounds, and 44 (54%) too low for metals' oxides. It orders only 24 of 35 clear pairs of films rightly, and wrongly makes nitride faster than silica in dilute HF, and Ge slower than Si in H₂O₂.", {"for": ["OH⁻", "H₃O⁺ (hydrolysis)", "water, helped by H₃PO₄"], "about": "Water's own path also runs in such a bath, so a barrier above water's doesn't mean that this etchant slows the step."}, {"for": ["H₃O⁺ (hydrolysis)"], "about": "H₃O⁺ has to stay beside the bond, and one of its own few waters attacks, so its barrier is probably higher than in a bath. "}, {"for": ["HF with H₃O⁺"], "about": "The etchant's parts start together, and the cost of bringing them together from a dilute bath is left out."}], "members": [{"member": "water", "note": "Associative.", "ωB97M-V": 100.8, "LC-ωPBE-D3(BJ)": 103.4, "CCSD(T)": 115.7, "ωB97M-V in C-PCM": 107.9}, {"member": "OH⁻", "note": "Associative.", "ωB97M-V": 52.3, "PBE0-D3(BJ)": 60.7, "r²SCAN-D4": 57.2, "CCSD(T)": 63.4, "ωB97M-V in C-PCM": 53.9}, {"member": "H₃O⁺ (hydrolysis)", "note": "Associative. Its record lists a doubt.", "PBE0-D3(BJ)": 79.9, "r²SCAN-D4": 81.0, "LC-ωPBE-D3(BJ)": 74.2, "CCSD(T)": 81.5, "ωB97M-V in C-PCM": 68.3}, {"member": "HF", "note": "Associative.", "ωB97M-V": 69.1, "PBE0-D3(BJ)": 69.1, "r²SCAN-D4": 62.2, "LC-ωPBE-D3(BJ)": 70.9, "CCSD(T)": 85.8, "ωB97M-V in C-PCM": 79.8}, {"member": "HF₂⁻", "note": "Associative.", "ωB97M-V": 62.7, "PBE0-D3(BJ)": 65.7, "r²SCAN-D4": 56.0, "LC-ωPBE-D3(BJ)": 71.7, "ωB97M-V in C-PCM": 57.9}, {"member": "HF with H₃O⁺", "note": "Direct. Its zero leaves out the coming together of HF and H₃O⁺ from a dilute bath, whose free energy is +21 kJ/mol by ωB97M-V at 1 mol/L, from three waters round each.", "ωB97M-V": 45.5, "PBE0-D3(BJ)": 54.2, "r²SCAN-D4": 51.9, "LC-ωPBE-D3(BJ)": 47.7, "ωB97M-V in C-PCM": 48.6}, {"member": "H₃PO₄", "note": "Direct.", "ωB97M-V": 57.4, "PBE0-D3(BJ)": 59.8, "r²SCAN-D4": 60.3, "LC-ωPBE-D3(BJ)": 53.8, "ωB97M-V in C-PCM": 62.6}, {"member": "water, helped by H₃PO₄", "note": "Direct.", "ωB97M-V": 73.2, "PBE0-D3(BJ)": 77.5, "r²SCAN-D4": 76.5, "LC-ωPBE-D3(BJ)": 70.4, "ωB97M-V in C-PCM": 80.2}]}, {"quantity": "the path's highest free energy above the separate reactants at 25 °C, in kJ/mol", "methods_and_checks": ["Each cluster is a free molecule, whose name gives the bond that breaks after a dash, or as atoms 1 and 2 of its SMILES, and one step's rate isn't a film's etch rate. The functionals' values are def2-TZVPD single points by PySCF 2.15.1, in SMD water unless another continuum is named, on B3LYP-D4's structures, which a learned potential proposed, and with B3LYP-D4's vibrations. Any CCSD(T) is Psi4 1.11's DLPNO, with MP2's correction to the basis limit and ωB97M-V's solvation. The separate reactants are the cluster alone, and the etchant with its waters, each at 1 mol/L but for water, which is pure. Every method's barrier is along the path whose top is the lowest found by ωB97M-V, though it may start from a minimum beside that path, and every method's highest free energy is on that same path, which needn't be the lowest by the other methods. These calculations missed their check against measurements. ωB97M-V's barriers are 13 kJ/mol (17%) off on average for molecules in water, and order 49 of 53 clearly different pairs rightly, but its differences are about as far off as the measured ones are large. Against films' etch rates it's 27 kJ/mol (30%) off for Si, Ge and their compounds, and 44 (54%) too low for metals' oxides. It orders only 24 of 35 clear pairs of films rightly, and wrongly makes nitride faster than silica in dilute HF, and Ge slower than Si in H₂O₂.", {"for": ["OH⁻", "H₃O⁺ (hydrolysis)", "water, helped by H₃PO₄"], "about": "Water's own path also runs in such a bath, so a barrier above water's doesn't mean that this etchant slows the step."}, {"for": ["H₃O⁺ (hydrolysis)"], "about": "H₃O⁺ has to stay beside the bond, and one of its own few waters attacks, so its barrier is probably higher than in a bath. "}, {"for": ["HF with H₃O⁺"], "about": "The etchant's parts start together, and the cost of bringing them together from a dilute bath is left out."}], "members": [{"member": "water", "ωB97M-V": 100.8, "LC-ωPBE-D3(BJ)": 103.4, "CCSD(T)": 115.7, "ωB97M-V in C-PCM": 107.9}, {"member": "OH⁻", "ωB97M-V": 34.4, "PBE0-D3(BJ)": 40.7, "r²SCAN-D4": 33.4, "CCSD(T)": 41.8, "ωB97M-V in C-PCM": 31.6}, {"member": "H₃O⁺ (hydrolysis)", "PBE0-D3(BJ)": 79.9, "r²SCAN-D4": 81.0, "LC-ωPBE-D3(BJ)": 74.2, "CCSD(T)": 81.5, "ωB97M-V in C-PCM": 68.3}, {"member": "HF", "ωB97M-V": 69.1, "PBE0-D3(BJ)": 69.1, "r²SCAN-D4": 62.2, "LC-ωPBE-D3(BJ)": 70.9, "CCSD(T)": 85.8, "ωB97M-V in C-PCM": 79.8}, {"member": "HF₂⁻", "ωB97M-V": 62.7, "PBE0-D3(BJ)": 65.7, "r²SCAN-D4": 56.0, "LC-ωPBE-D3(BJ)": 71.7, "ωB97M-V in C-PCM": 57.9}, {"member": "HF with H₃O⁺", "ωB97M-V": 45.5, "PBE0-D3(BJ)": 54.2, "r²SCAN-D4": 51.9, "LC-ωPBE-D3(BJ)": 47.7, "ωB97M-V in C-PCM": 48.6}, {"member": "H₃PO₄", "ωB97M-V": 57.4, "PBE0-D3(BJ)": 59.8, "r²SCAN-D4": 60.3, "LC-ωPBE-D3(BJ)": 53.8, "ωB97M-V in C-PCM": 62.6}, {"member": "water, helped by H₃PO₄", "ωB97M-V": 73.2, "PBE0-D3(BJ)": 77.5, "r²SCAN-D4": 76.5, "LC-ωPBE-D3(BJ)": 70.4, "ωB97M-V in C-PCM": 80.2}]}, {"quantity": "the free energy of the whole reaction with the neutral reagent, between separate molecules with no explicit water at 25 °C, in kJ/mol", "methods_and_checks": ["Each cluster is a free molecule, whose name gives the bond that breaks after a dash, or as atoms 1 and 2 of its SMILES, and one step's rate isn't a film's etch rate. The functionals' values are def2-TZVPD single points by PySCF 2.15.1, in SMD water unless another continuum is named, on B3LYP-D4's structures, which a learned potential proposed, and with B3LYP-D4's vibrations. Any CCSD(T) is Psi4 1.11's DLPNO, with MP2's correction to the basis limit and ωB97M-V's solvation. The separate reactants are the cluster alone, and the etchant with its waters, each at 1 mol/L but for water, which is pure.", "Against eight measured equilibria, ωB97M-V's net reactions are 28 kJ/mol (109%) too favourable for the four in which HF replaces a borate's OH, and 6 (47%) off on average for the rest.", {"for": ["HF"], "about": "Against the NBS tables (Wagman et al., J. Phys. Chem. Ref. Data 11, Suppl. 2, 1982), ωB97M-V in SMD hydrates a lone HF 14 kJ/mol (43%) too weakly, and a water 4 kJ/mol (16%) too strongly, which by itself makes the side with HF too high."}], "members": [{"member": "HF", "ωB97M-V": -31.5, "PBE0-D3(BJ)": -28.7, "r²SCAN-D4": -32.1, "LC-ωPBE-D3(BJ)": -29.7, "CCSD(T)": -30.8, "ωB97M-V in C-PCM": -28.6}, {"member": "H₃PO₄", "ωB97M-V": 0.1, "PBE0-D3(BJ)": 0.4, "r²SCAN-D4": 4.0, "LC-ωPBE-D3(BJ)": -4.1, "CCSD(T)": -1.4, "ωB97M-V in C-PCM": 2.3}], "agreement": {"margin": 4.0, "all methods": {"on_each_member's_sign": {"agree": 1, "disagree": 0, "too_close_to_tell": 1}, "on_each_pair's_order": {"agree": 1, "disagree": 0}}, "PBE0-D3(BJ) against ωB97M-V": {"on_each_member's_sign": {"agree": 1, "disagree": 0, "too_close_to_tell": 1}, "on_each_pair's_order": {"agree": 1, "disagree": 0}, "mean_difference": 1.55, "mean_absolute_difference_as_percent_of_the_mean_size": 9.8, "mean_absolute_difference_in_changes_between_members_as_percent_of_their_mean_size": 7.9}, "r²SCAN-D4 against ωB97M-V": {"on_each_member's_sign": {"agree": 1, "disagree": 0, "too_close_to_tell": 1}, "on_each_pair's_order": {"agree": 1, "disagree": 0}, "mean_difference": 1.65, "mean_absolute_difference_as_percent_of_the_mean_size": 14.2, "mean_absolute_difference_in_changes_between_members_as_percent_of_their_mean_size": 14.2}, "LC-ωPBE-D3(BJ) against ωB97M-V": {"on_each_member's_sign": {"agree": 1, "disagree": 0, "too_close_to_tell": 1}, "on_each_pair's_order": {"agree": 1, "disagree": 0}, "mean_difference": -1.2, "mean_absolute_difference_as_percent_of_the_mean_size": 19.0, "mean_absolute_difference_in_changes_between_members_as_percent_of_their_mean_size": 19.0}, "CCSD(T) against ωB97M-V": {"on_each_member's_sign": {"agree": 1, "disagree": 0, "too_close_to_tell": 1}, "on_each_pair's_order": {"agree": 1, "disagree": 0}, "mean_difference": -0.4, "mean_absolute_difference_as_percent_of_the_mean_size": 7.0, "mean_absolute_difference_in_changes_between_members_as_percent_of_their_mean_size": 7.0}, "ωB97M-V in C-PCM against ωB97M-V": {"on_each_member's_sign": {"agree": 1, "disagree": 0, "too_close_to_tell": 1}, "on_each_pair's_order": {"agree": 1, "disagree": 0}, "mean_difference": 2.55, "mean_absolute_difference_as_percent_of_the_mean_size": 16.1, "mean_absolute_difference_in_changes_between_members_as_percent_of_their_mean_size": 2.2}}}]}